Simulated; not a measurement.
{"formula": "BaSiF6", "space_group": "R-3m", "property": "spin–orbit splittings at the band edges", "method": {"name": "r²SCAN with spin–orbit coupling", "program": "dft", "known_error": "In our tests on 11 semiconductors with no atom heavier than tellurium, r²SCAN's split-off energies were typically 5% under the measured ones (in Carrier and Wei, arXiv:cond-mat/0403409), while its gaps are usually too narrow, and its spin splittings have had only one test against measurement (Sakano et al., arXiv:1205.3005)."}, "notes": ["The bands, and so the gap, were made self-consistent with spin–orbit coupling, with no atom moved.", "The crystal has an inversion, which with time reversal keeps every level twofold, so no band's spins are split.", "Coordinates of k are in the reciprocal axes of the conventional cell.", "The remaining notes are on the crystal's structure and ground state.", "A crystal with this formula and space group has been made, but this one began from another, predicted structure, and needn't have the same arrangement of atoms.", "The gap of a halide in r²SCAN is typically 25 to 35% too narrow, by our tests."], "values": {"r²SCAN_gap_without_the_coupling_eV": 8.44, "r²SCAN_gap_with_the_coupling_eV": 8.43, "valence_top_at": "zone-boundary point k = (0, 0, 1.5)", "conduction_bottom_at": "Γ", "valence_spin_splitting_meV": 0, "valence_spin_splitting_coefficient_α_eV_Å": 0, "conduction_spin_splitting_meV": 0, "conduction_spin_splitting_coefficient_α_eV_Å": 0}, "structure": {"cell": {"a": 5.127, "c": 14.039}, "sites": [["Ba", "3a", 0, 0, 0], ["Si", "3b", 0, 0, 0.5], ["F", "18h", 0.1548, 0.8452, 0.4301]], "relaxed_in": "r²SCAN", "starting_structure": "a calculated one from the Alexandria database"}, "ground_state": {"method": "r²SCAN", "program": "dft", "energy_above_hull_meV_per_atom": 40, "magnetic_order": "none"}, "notes_on_the_results": {"notes": ["Without the coupling, neither edge is a threefold level that lies clear of the other bands, so no split-off energy is given.", "The remaining notes are on the crystal's structure and ground state.", "The crystal lies 40 meV per atom above another structure of this formula, a measured one (COD 1530106) in space group R-3m too but with its atoms arranged differently."]}, "run_times": {"this_property": ["r²SCAN+SOC single point with band energies (8 atoms, 108 k-points, with a search for the band edges over many further k-points): 6 s on 16 vCPUs (AMD EPYC)."]}}